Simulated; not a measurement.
{"formula": "BaThBr6", "space_group": "Pmma", "property": "infrared spectrum", "method": {"name": "r²SCAN+rVV10, from the harmonic vibrations at Γ and the Born charges, with the response to a field in r²SCAN", "program": "dft", "known_error": "In our tests of r²SCAN on 200 measured infrared and Raman lines of 41 crystals, half of the frequencies were within 1.6% and nine in ten within 7%, soft ones worst, but no intensity was compared with a measurement."}, "notes": ["By symmetry, the optical modes are 8Ag + 2B1g + 8B2g + 6B3g, seen in Raman spectra alone; 7B1u + 5B2u + 7B3u, seen in infrared spectra alone; and 2Au, seen in neither.", "Only a few kinds of bond are examined in naming a mode's motion, so it may also stretch others.", "The lines are at their harmonic, transverse frequencies. Stability away from Γ wasn't calculated. Intensities are areas, averaged over directions and for a mole of the formula as it's written. A relative one has the largest as 100, and is null where symmetry forbids the line. Brackets give the direction of the field that is absorbed. Only the main shares of the kinetic energy are given.", "The values leave out spin–orbit coupling.", "The remaining notes are on the crystal's structure and ground state.", "The gap of a halide in r²SCAN+rVV10 is typically 25 to 35% too narrow, by our tests.", "With spin–orbit coupling a gap in r²SCAN+rVV10 is usually too narrow, so it needn't be nearer the real one than the gap without."], "structure": {"cell": {"a": 9.434, "b": 4.545, "c": 11.584}, "sites": [["Ba", "2e", 0.25, 0, 0.2472], ["Th", "2f", 0.25, 0.5, 0.7682], ["Br", "2e", 0.25, 0, 0.5899], ["Br", "2f", 0.25, 0.5, 0.0405], ["Br", "4i", 0.0717, 0, 0.8622], ["Br", "4j", 0.0366, 0.5, 0.3497]], "relaxed_in": "r²SCAN+rVV10", "starting_structure": "a calculated one from the Materials Project"}, "values": {"infrared_active_lines": 19, "strongest_line_cm-1": 102, "its_intensity_km_per_mol": 299, "total_intensity_km_per_mol": 998, "highest_polar_longitudinal_frequency_cm-1": 182, "lines": [{"frequency_cm-1": 26, "symmetry": "B2g", "relative_intensity": null, "raman_active": true, "kinetic_energy": "Br 51%, Th 31%, Ba 18%"}, {"frequency_cm-1": 32, "symmetry": "B3g", "relative_intensity": null, "raman_active": true, "kinetic_energy": "Th 47%, Br 46%"}, {"frequency_cm-1": 46, "symmetry": "Ag", "relative_intensity": null, "raman_active": true, "kinetic_energy": "Th 44%, Ba 29%, Br 28%"}, {"frequency_cm-1": 56, "symmetry": "B3u (∥ a)", "relative_intensity": 0, "raman_active": false, "kinetic_energy": "Br 99%"}, {"frequency_cm-1": 58, "symmetry": "B2g", "relative_intensity": null, "raman_active": true, "kinetic_energy": "Br 99%"}, {"frequency_cm-1": 59, "symmetry": "B3g", "relative_intensity": null, "raman_active": true, "kinetic_energy": "Ba 50%, Br 30%, Th 20%"}, {"frequency_cm-1": 61, "symmetry": "B1u (∥ c)", "relative_intensity": 2, "raman_active": false, "kinetic_energy": "Ba 51%, Br 33%, Th 16%"}, {"frequency_cm-1": 62, "symmetry": "B2u (∥ b)", "relative_intensity": 16, "raman_active": false, "kinetic_energy": "Th 51%, Ba 34%"}, {"frequency_cm-1": 64, "symmetry": "Ag", "relative_intensity": null, "raman_active": true, "kinetic_energy": "Ba 48%, Br 40%"}, {"frequency_cm-1": 76, "symmetry": "B3u (∥ a)", "relative_intensity": 2, "raman_active": false, "kinetic_energy": "Br 82%, Th 16%"}, {"frequency_cm-1": 82, "symmetry": "B2g", "relative_intensity": null, "raman_active": true, "kinetic_energy": "Br 87%"}, {"frequency_cm-1": 87, "symmetry": "B3u (∥ a)", "relative_intensity": 20, "raman_active": false, "kinetic_energy": "Br 59%, Ba 41%"}, {"frequency_cm-1": 88, "symmetry": "B2u (∥ b)", "relative_intensity": 7, "raman_active": false, "kinetic_energy": "Br 97%", "motion": "stretches Th–Br"}, {"frequency_cm-1": 91, "symmetry": "B3g", "relative_intensity": null, "raman_active": true, "kinetic_energy": "Br 69%, Th 20%", "motion": "stretches Th–Br"}, {"frequency_cm-1": 91, "symmetry": "B1g", "relative_intensity": null, "raman_active": true, "kinetic_energy": "Br 100%"}, {"frequency_cm-1": 93, "symmetry": "Au", "relative_intensity": null, "raman_active": false, "kinetic_energy": "Br 100%"}, {"frequency_cm-1": 94, "symmetry": "Ag", "relative_intensity": null, "raman_active": true, "kinetic_energy": "Br 92%", "motion": "stretches Th–Br"}, {"frequency_cm-1": 95, "symmetry": "B2g", "relative_intensity": null, "raman_active": true, "kinetic_energy": "Br 47%, Ba 43%"}, {"frequency_cm-1": 96, "symmetry": "B3u (∥ a)", "relative_intensity": 19, "raman_active": false, "kinetic_energy": "Br 91%", "motion": "stretches Th–Br"}, {"frequency_cm-1": 96, "symmetry": "B3g", "relative_intensity": null, "raman_active": true, "kinetic_energy": "Br 91%"}, {"frequency_cm-1": 102, "symmetry": "B2u (∥ b)", "relative_intensity": 100, "raman_active": false, "kinetic_energy": "Br 56%, Ba 28%, Th 16%", "motion": "stretches Th–Br"}, {"frequency_cm-1": 105, "symmetry": "B1u (∥ c)", "relative_intensity": 10, "raman_active": false, "kinetic_energy": "Br 75%, Ba 23%"}, {"frequency_cm-1": 109, "symmetry": "B2g", "relative_intensity": null, "raman_active": true, "kinetic_energy": "Br 86%", "motion": "stretches Th–Br"}, {"frequency_cm-1": 113, "symmetry": "Ag", "relative_intensity": null, "raman_active": true, "kinetic_energy": "Br 93%", "motion": "stretches Th–Br"}, {"frequency_cm-1": 116, "symmetry": "B1u (∥ c)", "relative_intensity": 47, "raman_active": false, "kinetic_energy": "Br 65%, Th 32%", "motion": "stretches Th–Br"}, {"frequency_cm-1": 121, "symmetry": "B2u (∥ b)", "relative_intensity": 16, "raman_active": false, "kinetic_energy": "Br 88%"}, {"frequency_cm-1": 124, "symmetry": "B3u (∥ a)", "relative_intensity": 4, "raman_active": false, "kinetic_energy": "Br 85%"}, {"frequency_cm-1": 125, "symmetry": "B2g", "relative_intensity": null, "raman_active": true, "kinetic_energy": "Br 87%"}, {"frequency_cm-1": 126, "symmetry": "B3g", "relative_intensity": null, "raman_active": true, "kinetic_energy": "Br 73%, Ba 25%"}, {"frequency_cm-1": 128, "symmetry": "Ag", "relative_intensity": null, "raman_active": true, "kinetic_energy": "Br 93%"}, {"frequency_cm-1": 129, "symmetry": "B1g", "relative_intensity": null, "raman_active": true, "kinetic_energy": "Br 100%"}, {"frequency_cm-1": 129, "symmetry": "B1u (∥ c)", "relative_intensity": 3, "raman_active": false, "kinetic_energy": "Br 99%", "motion": "stretches Th–Br"}, {"frequency_cm-1": 130, "symmetry": "Au", "relative_intensity": null, "raman_active": false, "kinetic_energy": "Br 100%"}, {"frequency_cm-1": 133, "symmetry": "B3u (∥ a)", "relative_intensity": 46, "raman_active": false, "kinetic_energy": "Br 73%, Ba 24%"}, {"frequency_cm-1": 133, "symmetry": "B1u (∥ c)", "relative_intensity": 0, "raman_active": false, "kinetic_energy": "Br 80%, Th 17%", "motion": "stretches Th–Br"}, {"frequency_cm-1": 137, "symmetry": "B3g", "relative_intensity": null, "raman_active": true, "kinetic_energy": "Br 91%", "motion": "stretches Th–Br"}, {"frequency_cm-1": 138, "symmetry": "B2g", "relative_intensity": null, "raman_active": true, "kinetic_energy": "Br 77%, Ba 22%"}, {"frequency_cm-1": 143, "symmetry": "B2u (∥ b)", "relative_intensity": 4, "raman_active": false, "kinetic_energy": "Br 88%", "motion": "stretches Th–Br"}, {"frequency_cm-1": 143, "symmetry": "B3u (∥ a)", "relative_intensity": 25, "raman_active": false, "kinetic_energy": "Br 54%, Th 38%", "motion": "stretches Th–Br"}, {"frequency_cm-1": 146, "symmetry": "B1u (∥ c)", "relative_intensity": 11, "raman_active": false, "kinetic_energy": "Br 94%", "motion": "stretches Th–Br"}, {"frequency_cm-1": 149, "symmetry": "Ag", "relative_intensity": null, "raman_active": true, "kinetic_energy": "Br 86%"}, {"frequency_cm-1": 157, "symmetry": "Ag", "relative_intensity": null, "raman_active": true, "kinetic_energy": "Br 71%, Th 25%", "motion": "stretches Th–Br"}, {"frequency_cm-1": 159, "symmetry": "B2g", "relative_intensity": null, "raman_active": true, "kinetic_energy": "Br 65%, Th 29%", "motion": "stretches Th–Br"}, {"frequency_cm-1": 168, "symmetry": "B1u (∥ c)", "relative_intensity": 1, "raman_active": false, "kinetic_energy": "Br 99%", "motion": "stretches Th–Br"}, {"frequency_cm-1": 174, "symmetry": "Ag", "relative_intensity": null, "raman_active": true, "kinetic_energy": "Br 98%", "motion": "stretches Th–Br"}]}, "ground_state": {"method": "r²SCAN+rVV10", "program": "dft", "energy_above_hull_meV_per_atom": 45, "magnetic_order": "none"}, "notes_on_the_results": {"notes": ["The Born charges, as means over directions and each element's atoms, are 2.81 for Ba, 5.18 for Th and −1.33 for Br. A line's dipole needn't follow from the mean Born charges, since their principal values run from 4.05 to 6.66 for Th and from −2.20 to −0.47 for Br."]}, "run_times": {"this_property": ["r²SCAN+rVV10 finite-difference Γ-point phonons with their ground state (16 atoms, 20 k-points): 74 s on 16 vCPUs (Intel Xeon).", "r²SCAN DFPT permittivity and Born charges with their ground state (16 atoms, 20 k-points, further k-points of its own for the field's response): 22 s on 16 vCPUs (AMD EPYC).", "Together these used 26 vCPU-minutes."]}}